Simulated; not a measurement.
{"formula": "EuFe2(SeO3)4", "space_group": "P2/m", "property": "Mössbauer parameters", "of": {"nucleus": "57Fe"}, "method": {"name": "r²SCAN", "program": "dft", "known_error": ""}, "notes": ["The parameters are for atoms at rest. Velocities are for the γ ray of 14.41 keV. They are calculated without the U, on the structure and in the magnetic order that r²SCAN+U gave. The splitting has the sign of eQVzz, for the excited level's tabulated quadrupole moment Q of +160 mb (Stone, IAEA, INDC(NDS)-0833, 2021). A site's number counts its element's sites in the structure's order.", "The isomer shift is against α-iron, at room temperature, from the density at the nucleus by a straight line that is fitted to the measured shifts of 37 sites. It puts iron(III) oxides about 0.1 mm/s too high, and high-spin iron(II) salts as much too low. A negative field opposes the moment. The field isn't given as a value for a crystal with a gap, or with O, S, F, Cl or Br, since in high-spin iron(III) salts the functional gives only about 55% of the measured one, and in high-spin iron(II) salts the orbital and dipolar parts, which are left out, can cancel most of it.", "Spin–orbit coupling is left out, which can move the gradients at and beside Eu. In our tests it moved some heavy elements' by next to nothing, and Bi's in Bi₂Se₃ by over half.", "The gradients are those of the magnetic state, whose order, uneven filling of the orbitals or slight distortion can give a site a gradient or an asymmetry that the structure's symmetry forbids.", "The remaining notes are on the crystal's structure and ground state.", "r²SCAN puts Eu's filled 4f levels too high, which narrows the gap of a compound of divalent Eu or closes it, and its volume can be 5% too small. It also binds trivalent Eu too weakly, by about 0.6 eV for each Eu atom beyond its usual error, in our test against measurement.", "r²SCAN+U can choose the wrong magnetic order, or give one to a crystal that really has none."], "caution": "The crystal's structure or ground state is in some doubt; see the notes after the results.", "values": {"sites": {"Fe1": {"isomer_shift_mm_per_s": 0.75, "quadrupole_splitting_mm_per_s": -1.09, "Vzz_1e21_V_per_m2": -6.14, "asymmetry": 0.63, "Vzz_axis": "at 63° to its shortest bond (to O)", "contact_hyperfine_field_T": null, "spin_moment_in_atomic_sphere_μB": 3.73}, "Fe2": {"isomer_shift_mm_per_s": 0.53, "quadrupole_splitting_mm_per_s": 0.33, "Vzz_1e21_V_per_m2": 1.89, "asymmetry": 0.61, "Vzz_axis": "at 78° to its shortest bond (to O)", "contact_hyperfine_field_T": null, "spin_moment_in_atomic_sphere_μB": 3.91}}, "mean_isomer_shift_mm_per_s": 0.64}, "structure": {"cell": {"a": 7.024, "b": 5.415, "c": 7.053, "beta": 91.65}, "sites": [["Eu", "1a", 0, 0, 0], ["Fe", "1c", 0, 0, 0.5], ["Fe", "1e", 0.5, 0.5, 0], ["Se", "2m", 0.4137, 0, 0.778], ["Se", "2n", 0.2003, 0.5, 0.3818], ["O", "2m", 0.2772, 0, 0.5793], ["O", "2n", 0.4028, 0.5, 0.2596], ["O", "4o", 0.0736, 0.255, 0.2881], ["O", "4o", 0.3123, 0.2317, 0.912]], "relaxed_in": "r²SCAN+U (U = 2.5 eV on Fe)", "starting_structure": "a guess, made by putting other elements into another crystal's structure, and relaxing or resizing it with learned potentials"}, "ground_state": {"method": "r²SCAN+U", "program": "dft", "energy_above_hull_meV_per_atom": 19, "magnetic_order": "antiferromagnetic", "kind_of_order_is_decided_in_this_method": false}, "notes_on_the_results": {"notes": ["At Fe1 the calculation gives a contact hyperfine field of −25.6 T.", "At Fe2 the calculation gives a contact hyperfine field of −28.0 T.", "By Löwdin's projections, Fe1's d orbitals hold 5.97 electrons, and dxy + dx²−y² − (dxz + dyz)/2 − dz² is −0.25, with z along the axis of Vzz; Fe2's d orbitals hold 5.79 electrons, and dxy + dx²−y² − (dxz + dyz)/2 − dz² is +0.04, with z along the axis of Vzz. These counts move charge from anions to cations, so they compare only between sites with like neighbours, and to about 0.03 electron. A positive imbalance makes Vzz more positive, but uneven p orbitals, which aren't counted, often outweigh it.", "The remaining notes are on the crystal's structure and ground state.", "Its Eu has a moment of about 6 μB, which marks it as trivalent, or nearly so. The real trivalent ion has no moment in its ground state, since its orbital moment, which is left out here, cancels its spin. r²SCAN+U also puts its one empty majority-spin 4f level at or just above the Fermi level, which closes any real gap or makes it far too narrow.", "The magnetic order is undecided, since the lowest states are too close to rank with confidence.", "The electrons with a U may settle in several states, and this is the lowest that a search found in this cell.", "The ground state's Fermi level lies less than 0.1 eV above a gap of about 0.5 eV, with 2 electrons between them for every 38 atoms, and less than 0.1 eV below a gap of about 1.0 eV, with 2 holes between them for every 38 atoms.", "The crystal comes out as a metal with its U, which suits insulators: a U favours moments, and an order of charges or orbitals that would open a gap can be missed."]}, "run_times": {"this_property": ["r²SCAN single point (38 atoms, 24 k-points, spin-polarised): 12 min on 16 vCPUs (Intel Xeon).", "r²SCAN single point, 2 runs (38 atoms, 168 k-points, spin-polarised): 23 min each on 32 vCPUs (Intel Xeon).", "r²SCAN single point, with its SCF unconverged, 2 runs (38 atoms, 168 k-points, spin-polarised): 34 to 51 min each on 16 vCPUs (Intel Xeon).", "r²SCAN single point with electric field gradients, 2 runs (38 atoms, spin-polarised): 11 min (96 k-points) and 18 min (192 k-points) on 16 vCPUs (Intel Xeon).", "Together these used 58 vCPU-hours."]}}